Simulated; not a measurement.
{"formula": "Y2Mg3Au9", "space_group": "C222", "property": "Mössbauer parameters", "of": {"nucleus": "197Au"}, "method": {"name": "r²SCAN", "program": "dft", "known_error": "Those of linear gold(I) were 11 to 38% too small, and those of square-planar gold(III) up to 1.9 mm/s off, most of all where the measured one is near zero."}, "notes": ["Spin–orbit coupling is left out, which can move the gradients at and beside Au. In our tests it moved some heavy elements' by next to nothing, and Bi's in Bi₂Se₃ by over half.", "Where the asymmetry is near 1, the signs and Vzz's axis say little.", "The line was fitted to shifts from −1.47 to +2.45 mm/s, so one outside that range may be further off."], "structure": {"cell": {"a": 5.432, "b": 9.922, "c": 9.939}, "sites": [["Y", "4k", 0.25, 0.25, 0.7448], ["Mg", "2a", 0, 0, 0], ["Mg", "2b", 0, 0.5, 0], ["Mg", "2c", 0.5, 0, 0.5], ["Au", "2d", 0, 0, 0.5], ["Au", "4k", 0.25, 0.25, 0.0448], ["Au", "4k", 0.25, 0.25, 0.4437], ["Au", "8l", 0.2486, 0.4499, 0.244]], "relaxed_in": "r²SCAN", "starting_structure": "a guess, made by putting other elements into a known structure and scaling its cell"}, "values": {"sites": {"Au1": {"isomer_shift_mm_per_s": null, "quadrupole_splitting_mm_per_s": 0.82, "Vzz_1e21_V_per_m2": 6.94, "asymmetry": 0.87, "Vzz_axis": "along a (towards a neighbouring Mg)"}, "Au2": {"isomer_shift_mm_per_s": null, "quadrupole_splitting_mm_per_s": -1.23, "Vzz_1e21_V_per_m2": -10.7, "asymmetry": 0.74, "Vzz_axis": "along a"}, "Au3": {"isomer_shift_mm_per_s": null, "quadrupole_splitting_mm_per_s": 1.37, "Vzz_1e21_V_per_m2": 11.2, "asymmetry": 0.99}, "Au4": {"isomer_shift_mm_per_s": null, "quadrupole_splitting_mm_per_s": 1.21, "Vzz_1e21_V_per_m2": 11.0, "asymmetry": 0.48, "Vzz_axis": "along b (towards a neighbouring Y)"}}}, "ground_state": {"method": "r²SCAN", "program": "dft", "energy_above_hull_meV_per_atom": 20, "magnetic_order": "none"}, "notes_on_the_results": {"notes": ["The parameters are for atoms at rest. Velocities are for the γ ray of 77.3 keV. The splitting has the sign of eQVzz, for the ground level's tabulated quadrupole moment Q of +547 mb (Stone, IAEA, INDC(NDS)-0833, 2021). A site's number counts its element's sites in the structure's order.", "At Au1 the isomer shift comes out as +1.07 mm/s.", "At Au2 the isomer shift comes out as +3.97 mm/s.", "At Au3 the isomer shift comes out as +3.34 mm/s.", "At Au3 the asymmetry is so near 1 that the quadrupole splitting and Vzz have no sign.", "At Au4 the isomer shift comes out as +3.72 mm/s.", "By Löwdin's projections in the DFT code, Au2's d orbitals hold 9.74 electrons, and dxy + dx²−y² − (dxz + dyz)/2 − dz² is 0.00, with z along the axis of Vzz; Au3's d orbitals hold 9.72 electrons, and dxy + dx²−y² − (dxz + dyz)/2 − dz² is +0.02, with z along the axis of Vzz; Au4's d orbitals hold 9.73 electrons, and dxy + dx²−y² − (dxz + dyz)/2 − dz² is +0.02, with z along the axis of Vzz. These counts move charge from anions to cations, so they compare only between sites with like neighbours, and to about 0.03 electron. A positive imbalance makes Vzz more positive, but uneven p orbitals, which aren't counted, often outweigh it.", "The isomer shift is against a source in Pt, from the density at the nucleus by a straight line that is fitted to the measured shifts of 12 sites. It misses those by nearly a fifth of their range, so the shift isn't given as a value."]}, "run_times": {"this_property": ["r²SCAN single point with electric field gradients (14 atoms, 800 k-points): 3.7 min on 4 vCPUs (Intel Xeon).", "r²SCAN single point with electric field gradients on a coarser k-mesh as a check (14 atoms, 320 k-points): 2.5 min on 4 vCPUs (Intel Xeon).", "r²SCAN single point (14 atoms, 320 k-points): 38 s on 16 vCPUs (Intel Xeon).", "Together these used 35 vCPU-minutes."]}}